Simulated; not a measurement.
{"formula": "BaGd2O4", "space_group": "Pnma", "property": "relaxed structure and formation energy", "method": {"name": "r²SCAN", "program": "dft", "known_error": "On oxides and halides in our tests, it missed measured formation enthalpies by 0.07 eV per atom and volumes by 1% on average. Its competing phases and elements may have used one too. Put on one zero, their energies agreed within 0.13 meV per atom in nine of ten, but about one magnetic run in fifty ended in another state."}, "notes": ["A learned potential took the relaxation's first steps, and DFT finished it. No distortion of lower symmetry was looked for, except any that an order of spins or orbitals brings, so the crystal may be unstable against one.", "The hull is built from a list of measured and predicted phases of these elements, in the same method. Most of those were relaxed by a learned potential and then loosely by DFT, which in a few left the potential's cell as it was.", "A label such as Gd1 counts that element's sites, in the structure's order.", "The formation energy is relative to bcc Ba, ferromagnetic hcp Gd and O₂ molecules.", "The gap in r²SCAN is typically 20 to 30% too narrow, by our tests.", "r²SCAN can choose the wrong magnetic order, or give one to a crystal that really has none."], "structure": {"cell": {"a": 10.499, "b": 3.514, "c": 12.26}, "sites": [["Ba", "4c", 0.2475, 0.25, 0.1484], ["Gd", "4c", 0.0759, 0.25, 0.3887], ["Gd", "4c", 0.0773, 0.25, 0.8898], ["O", "4c", 0.071, 0.25, 0.575], ["O", "4c", 0.2897, 0.25, 0.836], ["O", "4c", 0.3817, 0.25, 0.5187], ["O", "4c", 0.4826, 0.25, 0.2829]], "relaxed_in": "r²SCAN", "before_relaxation": {"source": "a calculated one from the Materials Project", "space_group": "Pnma", "cell": {"a": 10.531, "b": 3.521, "c": 12.279}, "sites": [["Ba", "4c", 0.2472, 0.25, 0.1488], ["Gd", "4c", 0.0752, 0.25, 0.3887], ["Gd", "4c", 0.0777, 0.25, 0.89], ["O", "4c", 0.0708, 0.25, 0.5748], ["O", "4c", 0.2901, 0.25, 0.8369], ["O", "4c", 0.3826, 0.25, 0.5185], ["O", "4c", 0.4818, 0.25, 0.2827]]}}, "values": {"formation_energy_eV_per_atom": -3.479, "energy_above_hull_meV_per_atom": 0, "cohesive_energy_eV_per_atom": 6.54, "band_gap_eV": 3.64, "gap_is_direct": true, "least_direct_gap_eV": 3.64, "density_g_per_cm3": 7.57, "volume_Å3_per_atom": 16.15, "magnetic_order": "antiferromagnetic", "kind_of_order_is_decided_in_this_method": true, "net_moment_μB_per_formula_unit": 0.0, "dimensions_of_bonding": 3, "is_polar": false, "nearest_neighbours_Å": {"Gd–O": 2.28, "Ba–O": 2.73}, "neighbours": {"Ba": "8 O at 2.73 to 2.97 Å", "Gd1 and Gd2": "6 O at 2.28 to 2.40 Å [GdO₆ octahedron, angles 78 to 107°]", "O1 and O2": "3 Gd at 2.28 to 2.38 Å and 2 Ba at 2.74 to 2.92 Å", "O3": "3 Gd (1 at 2.34 and 2 at 2.40 Å) and 2 Ba at 2.73 Å", "O4": "3 Gd (2 at 2.28 and 1 at 2.32 Å) and 2 Ba at 2.91 and 2.97 Å"}, "shortest_distances_of_other_pairs_Å": {"Ba–Gd": 3.45, "Ba–Ba": 3.51, "Gd–Gd": 3.51}, "lowest_mixture_of_other_formulas": [{"formula": "Gd2O3", "space_group": "Ia-3", "share_of_atoms": 0.714, "formation_energy_eV_per_atom": -3.722, "structure_is_from": "the Materials Project"}, {"formula": "BaO", "space_group": "Fm-3m", "share_of_atoms": 0.286, "formation_energy_eV_per_atom": -2.759, "structure_is_from": "the Materials Project"}], "energy_above_that_mixture_meV_per_atom": -32}, "notes_on_the_results": {"notes": ["Through its 8 O, Ba shares faces with 2 Ba and 2 Gd, edges with 5 Gd, and corners with 2 Ba and 8 Gd. Through its 6 O, Gd1 shares faces with 2 Ba, edges with 4 Gd, and corners with 6 Ba and 4 Gd (Gd–O–Gd 120 to 130°). Through its 6 O, Gd2 shares edges with 5 Ba and 4 Gd, and corners with 2 Ba and 4 Gd (Gd–O–Gd 120 to 130°).", "An estimate puts this formula's other structure higher. It rests on a stored DFT result in the DFT code's r²SCAN. The nearest is in space group Cmcm, and is estimated to lie about 40 meV per atom higher.", "The relaxed crystal is itself among the listed phases, one from the Materials Project, and the Materials Project or the COD lists a sample in its space group.", "The band gap is direct, at Γ."]}, "run_times": {"relaxation_and_ground_state": ["The learned potential PET-OMat, first guess at the structure, which DFT may not use (28 atoms): 10 s on 4 vCPUs (AMD EPYC).", "r²SCAN single point, 11 runs (28 atoms, 24 k-points, spin-polarised): from 28 s to 45 s (both of those: light settings) on 4 vCPUs (AMD EPYC), summing to 7.4 min.", "r²SCAN single point, 46 runs (spin-polarised): from 11 s (28 atoms, 24 k-points, light settings) to 76 s (28 atoms, 108 k-points) on 16 vCPUs, summing to 14 min.", "r²SCAN relaxation (28 atoms, 24 k-points, spin-polarised, 5 steps): 26 s on 16 vCPUs (AMD EPYC).", "r²SCAN single point with band energies, 2 runs (28 atoms, 108 k-points, spin-polarised): 45 s (bands at 4 k-points) and 82 s (bands at 52 k-points) on 16 vCPUs (AMD EPYC).", "Together these used 4.9 vCPU-hours."]}}